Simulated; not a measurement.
{"material": "amorphous Ca₀.₆Ti₀.₄O₁.₄ on GaN", "family": "amorphous insulators on GaN and silicon carbide", "design": {"channel": "GaN", "host": "Ca", "guest": "Ti", "share": 0.4, "nitrogen": 0}, "what": "one cell of amorphous Ca₀.₆Ti₀.₄O₁.₄", "formula": "Ca27Ti18O63", "method": "Quenched from the melt with the learned potential PET-MAD, which also gave the vibrations, and relaxed with its cell in r²SCAN (our DFT code). The gap with vibrations is from one snapshot, so its difference from the gap at rest is noisy. A gap is at Γ. It passes over one filled level for every 20 anions, and up to as many empty ones that are spread over fewer than ten atoms. The optical permittivity is from r²SCAN in VASP.", "check_against_measurements": {"summary": "Barriers for holes were compared with 18 photoemission values from three groups, mostly of simple oxides on GaN. A change of insulator within one group's values was 0.63 eV off, against 1.03 eV for predicting no change, but among the metal oxides alone it was hardly better than predicting no change. Barriers for electrons failed the same check (1.6 eV off, no better than no change), and oxynitrides, the interface's own dipole and the other properties are unchecked.", "properties": {"barrier for holes": {"bar": "missed, with an error in a change of 0.63 eV, where 0.5 was allowed and predicting no change gives 1.03", "least_change_taken_as_resolved": "0.65 eV"}}, "failed": {"barrier for electrons": "an error in a change of 1.63 eV, against a bar of 0.50 and 1.60 for predicting no change"}}, "known_limit": "Against 12 measured cases on GaN and SiC, ten of this method's conduction edges were within about 0.8 eV, as often high as low. MgO's was about 3 eV too low, and that of an oxide of Al and Ti 1.5 eV too high. So a change in the barrier for electrons between insulators was no better than predicting none.", "caveats": ["By our own rule, a cell is partly crystallised if its cations' strongest Bragg peak is over half a perfect crystal's. Glassy ones have 0.15 to 0.4 of it, and some lie between.", "The hybrid's gaps of these glasses can miss those of real films by about 2 eV either way. Silica's is 9.9 eV against a measured 8.9 (Afanas'ev and Stesmans, 2000), and MgO's barriers on GaN are 2.3 eV for holes and 0.1 for electrons, against a measured 1.2 and 2.8 (Supardan and colleagues, 2019)."], "quench_ps": 13.8, "partly_crystallised": false, "density_g_cm3": 3.085, "optical_permittivity_zz": 3.495, "gap_ev": {"r2scan": 4.085, "hse06": 5.346, "dielectric_dependent_pbe0": 6.472, "dielectric_dependent_pbe0_with_vibrations": 5.958}, "cations": {"Ca": {"anions_around": 5.852, "median_bond_angstrom": 2.365}, "Ti": {"anions_around": 4.667, "median_bond_angstrom": 1.843}}, "largest_force_left_ev_angstrom": 0.066, "structure_from_learned_potential": {"lattice_angstrom": [[11.824, 0.0, 0.0], [0.0, 11.824, 0.0], [0.0, 0.0, 11.824]], "sites_fractional": [["O", 0.9738, 0.6649, 0.91], ["O", 0.1459, 0.4359, 0.4237], ["O", 0.7806, 0.5967, 0.0536], ["Ti", 0.0359, 0.603, 0.5644], ["O", 0.2062, 0.7529, 0.3483], ["O", 0.2202, 0.9461, 0.5662], ["Ti", 0.5678, 0.7832, 0.2188], ["Ti", 0.9428, 0.6224, 0.0828], ["Ca", 0.2925, 0.5703, 0.7076], ["O", 0.554, 0.6474, 0.9667], ["Ca", 0.4345, 0.4927, 0.9745], ["O", 0.4838, 0.4297, 0.1562], ["O", 0.1037, 0.6791, 0.0823], ["Ti", 0.8899, 0.3105, 0.9971], ["Ti", 0.6874, 0.7017, 0.9961], ["O", 0.3709, 0.1722, 0.6527], ["Ca", 0.5656, 0.1728, 0.6125], ["Ti", 0.268, 0.4285, 0.3384], ["O", 0.937, 0.3958, 0.8814], ["O", 0.4068, 0.8251, 0.4511], ["Ca", 0.0231, 0.5065, 0.2934], ["Ca", 0.6093, 0.8934, 0.4901], ["Ca", 0.871, 0.5393, 0.7783], ["Ti", 0.8992, 0.7993, 0.8838], ["O", 0.9098, 0.1523, 0.413], ["O", 0.9158, 0.8798, 0.0108], ["Ca", 0.0246, 0.8073, 0.3626], ["O", 0.3821, 0.3592, 0.4358], ["O", 0.8556, 0.8358, 0.4564], ["O", 0.2019, 0.2182, 0.4992], ["Ca", 0.9499, 0.0689, 0.075], ["O", 0.2576, 0.384, 0.6691], ["O", 0.1807, 0.6706, 0.5712], ["O", 0.6253, 0.8979, 0.3031], ["Ti", 0.803, 0.1178, 0.5108], ["O", 0.3459, 0.5736, 0.3663], ["Ca", 0.1547, 0.3666, 0.0638], ["O", 0.8254, 0.0037, 0.6167], ["O", 0.891, 0.3893, 0.3787], ["Ca", 0.8498, 0.239, 0.2449], ["O", 0.7609, 0.334, 0.0775], ["O", 0.5132, 0.3583, 0.6252], ["O", 0.7053, 0.7822, 0.6154], ["Ti", 0.8434, 0.8389, 0.609], ["Ca", 0.021, 0.3053, 0.5128], ["Ca", 0.4163, 0.7911, 0.9737], ["Ca", 0.228, 0.1312, 0.3363], ["O", 0.3123, 0.6381, 0.0092], ["O", 0.9513, 0.7087, 0.6413], ["O", 0.1973, 0.2009, 0.8604], ["Ti", 0.1731, 0.6318, 0.9421], ["O", 0.6633, 0.8178, 0.0951], ["Ca", 0.8069, 0.9059, 0.2077], ["Ca", 0.1768, 0.1122, 0.659], ["O", 0.0034, 0.4746, 0.64], ["O", 0.9938, 0.9456, 0.2364], ["O", 0.426, 0.7904, 0.1649], ["Ti", 0.3064, 0.6964, 0.4614], ["O", 0.5102, 0.1809, 0.1271], ["O", 0.625, 0.6515, 0.2717], ["O", 0.6631, 0.0772, 0.4613], ["O", 0.386, 0.0579, 0.4007], ["Ca", 0.2833, 0.6576, 0.1986], ["Ca", 0.6014, 0.1015, 0.277], ["O", 0.7567, 0.2596, 0.5648], ["O", 0.2011, 0.4846, 0.2088], ["O", 0.9938, 0.2537, 0.1015], ["O", 0.4835, 0.9732, 0.6195], ["O", 0.6813, 0.3055, 0.3254], ["Ti", 0.323, 0.2952, 0.5671], ["O", 0.3402, 0.3213, 0.0109], ["Ca", 0.6587, 0.1849, 0.9951], ["Ti", 0.3628, 0.9597, 0.5116], ["O", 0.3499, 0.0082, 0.8721], ["O", 0.2862, 0.2828, 0.2429], ["Ti", 0.2011, 0.0565, 0.9063], ["O", 0.1756, 0.4881, 0.8973], ["O", 0.9753, 0.4816, 0.1082], ["O", 0.7554, 0.7423, 0.8603], ["Ti", 0.7529, 0.3691, 0.4435], ["Ca", 0.0917, 0.3524, 0.7753], ["O", 0.1478, 0.0295, 0.0454], ["O", 0.8534, 0.171, 0.9326], ["Ca", 0.0912, 0.8638, 0.1103], ["O", 0.9169, 0.6894, 0.2207], ["Ca", 0.7855, 0.6587, 0.3888], ["O", 0.1112, 0.9938, 0.8023], ["O", 0.6928, 0.5067, 0.4596], ["O", 0.5635, 0.1034, 0.8107], ["O", 0.6882, 0.5199, 0.7383], ["O", 0.9725, 0.6233, 0.4312], ["Ca", 0.9218, 0.0827, 0.7721], ["Ca", 0.5, 0.5035, 0.4765], ["Ti", 0.4114, 0.2963, 0.1429], ["Ca", 0.1228, 0.8287, 0.6988], ["O", 0.4604, 0.5368, 0.7867], ["Ca", 0.6658, 0.4659, 0.1826], ["O", 0.2106, 0.7217, 0.8233], ["Ti", 0.4776, 0.984, 0.7796], ["O", 0.4093, 0.6399, 0.573], ["O", 0.0153, 0.2045, 0.6714], ["O", 0.5256, 0.8525, 0.8302], ["Ti", 0.5657, 0.4302, 0.7542], ["Ca", 0.5876, 0.6888, 0.7424], ["O", 0.9272, 0.8803, 0.7583], ["Ca", 0.393, 0.2331, 0.8436], ["O", 0.7652, 0.0857, 0.1655], ["O", 0.5545, 0.3403, 0.8785]]}, "structure_after_r2scan": {"lattice_angstrom": [[11.243, -0.711, -0.006], [-0.711, 11.658, -0.176], [-0.006, -0.176, 12.17]], "sites_fractional": [["O", 0.05, 0.7017, 0.8505], ["O", 0.1704, 0.4133, 0.4282], ["O", 0.8295, 0.6133, 0.0134], ["Ti", 0.0151, 0.6179, 0.5899], ["O", 0.2087, 0.693, 0.3587], ["O", 0.18, 0.9273, 0.5622], ["Ti", 0.6278, 0.7882, 0.2004], ["Ti", 0.954, 0.6136, 0.1143], ["Ca", 0.2887, 0.5446, 0.7118], ["O", 0.5967, 0.6696, 0.9537], ["Ca", 0.4522, 0.4944, 0.9807], ["O", 0.4688, 0.4181, 0.1551], ["O", 0.1031, 0.677, 0.0651], ["Ti", 0.869, 0.3018, 0.0015], ["Ti", 0.7469, 0.7345, 0.9802], ["O", 0.3256, 0.1453, 0.6207], ["Ca", 0.5208, 0.1924, 0.5365], ["Ti", 0.2889, 0.4131, 0.3337], ["O", 0.9228, 0.3983, 0.8959], ["O", 0.382, 0.8296, 0.4798], ["Ca", 0.058, 0.5344, 0.3243], ["Ca", 0.5957, 0.8963, 0.4997], ["Ca", 0.8745, 0.5573, 0.8145], ["Ti", 0.9613, 0.8275, 0.8417], ["O", 0.8948, 0.1562, 0.4184], ["O", 0.9338, 0.8656, 0.9828], ["Ca", 0.077, 0.818, 0.4065], ["O", 0.3845, 0.3253, 0.4439], ["O", 0.901, 0.863, 0.4734], ["O", 0.142, 0.1826, 0.4941], ["Ca", 0.9049, 0.0524, 0.0548], ["O", 0.2216, 0.3521, 0.6659], ["O", 0.1828, 0.6556, 0.5842], ["O", 0.6821, 0.8543, 0.332], ["Ti", 0.7895, 0.1376, 0.5257], ["O", 0.384, 0.5605, 0.3767], ["Ca", 0.1453, 0.3885, 0.0647], ["O", 0.7615, 0.9928, 0.5974], ["O", 0.9068, 0.3982, 0.3897], ["Ca", 0.8766, 0.2653, 0.244], ["O", 0.7422, 0.33, 0.0829], ["O", 0.4881, 0.3482, 0.6466], ["O", 0.7021, 0.7603, 0.586], ["Ti", 0.8407, 0.852, 0.6089], ["Ca", 0.0099, 0.3177, 0.52], ["Ca", 0.4475, 0.7822, 0.9727], ["Ca", 0.194, 0.1066, 0.3256], ["O", 0.3217, 0.6239, 0.0265], ["O", 0.9595, 0.7414, 0.6618], ["O", 0.144, 0.1713, 0.8265], ["Ti", 0.1913, 0.6356, 0.9319], ["O", 0.7191, 0.8494, 0.0827], ["Ca", 0.8637, 0.9792, 0.3271], ["Ca", 0.0784, 0.0674, 0.6558], ["O", 0.9854, 0.4804, 0.6556], ["O", 0.0587, 0.9566, 0.2805], ["O", 0.4736, 0.7979, 0.1643], ["Ti", 0.3171, 0.6768, 0.4757], ["O", 0.489, 0.1694, 0.123], ["O", 0.6643, 0.646, 0.2169], ["O", 0.6481, 0.0836, 0.4446], ["O", 0.3627, 0.0572, 0.4088], ["Ca", 0.3303, 0.6517, 0.2128], ["Ca", 0.6118, 0.1111, 0.2612], ["O", 0.726, 0.2826, 0.5493], ["O", 0.2169, 0.4786, 0.2207], ["O", 0.9863, 0.2484, 0.0833], ["O", 0.4715, 0.9912, 0.6228], ["O", 0.6867, 0.2983, 0.3145], ["Ti", 0.2731, 0.2673, 0.5505], ["O", 0.3148, 0.3064, 0.9986], ["Ca", 0.6108, 0.2008, 0.9738], ["Ti", 0.3344, 0.9781, 0.5281], ["O", 0.3571, 0.0542, 0.8592], ["O", 0.2737, 0.2665, 0.2397], ["Ti", 0.1928, 0.0528, 0.9023], ["O", 0.1716, 0.4892, 0.8802], ["O", 0.9662, 0.4712, 0.1559], ["O", 0.796, 0.7487, 0.8341], ["Ti", 0.7531, 0.3801, 0.431], ["Ca", 0.0495, 0.337, 0.7755], ["O", 0.141, 0.0318, 0.0382], ["O", 0.8101, 0.1607, 0.9388], ["Ca", 0.078, 0.8638, 0.1225], ["O", 0.9464, 0.7028, 0.2357], ["Ca", 0.7848, 0.6894, 0.3837], ["O", 0.1187, 0.9322, 0.8212], ["O", 0.6846, 0.5107, 0.419], ["O", 0.6032, 0.1146, 0.797], ["O", 0.6955, 0.5246, 0.7294], ["O", 0.9631, 0.6322, 0.4558], ["Ca", 0.7978, 0.0831, 0.7691], ["Ca", 0.5064, 0.4929, 0.506], ["Ti", 0.3864, 0.2774, 0.1278], ["Ca", 0.1907, 0.8032, 0.7142], ["O", 0.4608, 0.5281, 0.796], ["Ca", 0.658, 0.4525, 0.2033], ["O", 0.292, 0.7164, 0.8353], ["Ti", 0.4857, 0.0032, 0.7758], ["O", 0.4166, 0.6305, 0.5864], ["O", 0.9212, 0.1887, 0.649], ["O", 0.5312, 0.8723, 0.821], ["Ti", 0.5659, 0.4272, 0.7611], ["Ca", 0.6001, 0.6941, 0.7464], ["O", 0.9135, 0.939, 0.7393], ["Ca", 0.3462, 0.2565, 0.801], ["O", 0.7941, 0.0868, 0.1988], ["O", 0.5423, 0.3436, 0.8851]]}, "run_times": ["r²SCAN and HSE06 on the channel's crystal in our DFT code (4 atoms): 11 s on 16 vCPUs (Intel Xeon).", "melt, quench and vibrations of the glass with PET-MAD, 6 runs (108 atoms): 1,828 to 1,943 s each on 4 vCPUs (AMD EPYC).", "r²SCAN relaxation of the glass in our DFT code, 6 runs (108 atoms): 170 to 753 s each on 16 vCPUs (AMD EPYC, Intel Xeon).", "levels of the glass in our DFT code, once with HSE06 and twice with dielectric-dependent PBE0, 6 runs (108 atoms): 351 to 775 s each on 16 vCPUs (AMD EPYC, Intel Xeon).", "melt and quench of the insulator on the channel with PET-MAD, 10 runs (290 atoms): 640 to 1,522 s each on 16 vCPUs (AMD EPYC, Intel Xeon).", "r²SCAN relaxation of the stack in our DFT code, 10 runs (380 atoms): 439 to 1,402 s each on 16 vCPUs (Intel Xeon)."]}